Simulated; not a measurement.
{"title": "Dissociative adsorption, on bare Ge(100), with buckled dimers (p(2×2)): HfCl₄ dissociates at its bond to Cl", "sort": "dissociative adsorption", "process": "Steps of this sort occur in chemical vapour and atomic layer deposition. These molecules and this surface are one of many combinations that were calculated for comparison, and need not be a working process.", "equation": "HfCl₄ → HfCl₃* + Cl*", "notation": "A star marks what is bound to the surface.", "surface": "bare Ge(100), with buckled dimers (p(2×2))", "molecules": ["HfCl₄, hafnium tetrachloride"], "series": [{"series": "on several surfaces: HfCl₄ dissociates at its bond to Cl", "what_changes": "the surface", "here": "bare Ge(100), with buckled dimers (p(2×2))"}, {"series": "on bare Ge(100), with buckled dimers (p(2×2)): MCl₄ dissociates at its bond to Cl", "what_changes": "the central atom M", "here": "Hf"}, {"series": "on bare Ge(100), with buckled dimers (p(2×2)): HfL₄ dissociates at its bond to L", "what_changes": "the ligand L", "here": "Cl"}, {"series": "on bare Ge(100), with buckled dimers (p(2×2)): HfCl₄ loses one Cl after another, the first as it arrives from the gas", "what_changes": "the number of ligands already lost", "here": 0}], "method": {"slab": "The slab was cut from the bulk crystal, with 7 atomic layers and an H-capped back. The lowest 2 layers and their H are held. The cell has r²SCAN+rVV10's own lattice constants. The p(2×2) buckling stands in for the real face's closely related c(4×2). For this record DFT relaxed all but the 32 held atoms of the slab's 72 (Ge₅₆H₁₆), in a periodic cell of 11.31 by 11.31 Å at 90° (1.28 nm²) that is 27.5 Å high.", "dft": "Plane-wave PAW DFT in our DFT code, with a cutoff of 510 eV (around which the plane waves fade out), a 2×2 mesh of k-points shifted from Γ by 0.5 and 0.5 of a step, Gaussian smearing of 0.01 eV and a dipole correction. Each gas is one molecule in a box, at the same cutoff. Structures were converged on r²SCAN+rVV10's own forces, to 0.03 eV/Å unless a doubt says otherwise, by our optimiser, in which a learned potential only chooses the next point. Each energy is then a single point with a search for lower electronic states, magnetic ones included. The values in HSE06-D3(BJ), rev-vdW-DF2 and RPBE are such single points on r²SCAN+rVV10's structures, and not those methods' own minima or saddles. RPBE has no dispersion term, so can put a state that dispersion binds, as it does a large adsorbed molecule, far too high.", "search": "Paths were searched with the potential PET-MAD (PET-MAD-S 1.6, learned from r²SCAN without spin), with D3(BJ) added. From 8 choices of reacting atoms it relaxed 196 poses with the bonds half made, tried to climb from 18 of them to saddles, and drove the bonds from 20 other starts, and found 13 paths, repeats included. The choices were of these sorts: with the molecule's Hf brought to a Ge atom bonded to three Ge, and its Cl to a Ge atom bonded to three Ge, across the bond between those; with the molecule's Hf brought to a Ge atom bonded to three Ge, and its Cl to a Ge atom bonded to three Ge. A second learned potential made 129 further searches for saddles and relaxed 200 poses of the adsorbed gas. 5 of the lowest paths were then tried in DFT. The record gives one that runs downhill from the gas if there is one, and otherwise the lowest, preferring those without side reactions. Each saddle has a negative curvature in DFT, and was followed down on both sides. A lower path, or another reaction altogether, may exist. Any barrier between the gas and the path's start wasn't searched for in DFT.", "zero_point_terms": "They are harmonic, from the vibrations of 11 atoms at and around the reacting bonds, with all the others held. Each is for r²SCAN+rVV10's own states, and needn't suit a method whose value is between others.", "warnings": "The optimiser's points go through the program's interface for dynamics, which can warn of a trajectory's energy whenever the search jumps to an unrelated structure. A real change of electronic state at a given structure shows against its single point, and is then listed as a doubt."}, "known_errors": ["This sort of step missed our check against measurements. Against 2 measured activation energies of water's and methanol's sticking on Si(001), with zero-point terms added, r²SCAN+rVV10 was off by 0.45 eV on average (123% of their mean size), and too low in each. On the same structures the error was 0.27 eV (74%) in HSE06-D3(BJ), 0.33 eV (92%) in rev-vdW-DF2, 0.15 eV (40%) in RPBE. An apparent activation energy of sticking is only a rough measure of the saddle's energy from the gas. No precursor was checked.", "In 97 random steps of this kind, searched with one potential, a second search with twice the tries found a path more than 0.1 eV lower, or one with no barrier, in 16, where barriers averaged 0.9 eV. Three slower ones hadn't ended, and neither search can find a mechanism that wasn't among its routes.", "On our structures, mostly of non-metals, VASP's single points repeated 133 of r²SCAN+rVV10's barriers to 0.008 eV on average (1% of their mean size), and 159 reaction energies to 0.012 eV (1%). A finer k-mesh moved such values by under 0.01 eV on average (under 1%), and by 0.17 eV at most.", "Energies are electronic ones, extrapolated to no smearing, with no zero-point, thermal or entropy terms and no spin–orbit coupling. They hold for this slab and coverage, and the slab's size wasn't varied for this case."], "reacting_bonds": {"site_and_mechanism": "with the molecule's Hf brought to a Ge atom bonded to three Ge, and its Cl to a Ge atom bonded to three Ge, across the bond between those", "bonds_to_form": ["Hf73–Ge50", "Cl74–Ge53"], "bonds_to_break": ["Hf73–Cl74"], "bonds_free_to_break_or_stay": ["Ge50–Ge53"]}, "outcome": "One saddle was found on the path.", "values": [{"quantity": "barrier", "definition": "The energy of the saddle less that of the path's start.", "eV": {"r²SCAN+rVV10": 0.18, "HSE06-D3(BJ)": 0.15, "rev-vdW-DF2": 0.2, "RPBE": 0.19}, "agreement": "The slab's 3 methods with dispersion span 0.05 eV, or 28% of r²SCAN+rVV10's value.", "zero_point_term_to_add_eV": {"r²SCAN+rVV10": 0.0}}, {"quantity": "saddle's energy from the gas", "definition": "The energy of the saddle less that of the reactants apart. It's negative where the saddle lies below the gas's level.", "eV": {"r²SCAN+rVV10": -0.93, "HSE06-D3(BJ)": -1.2, "rev-vdW-DF2": -0.64, "RPBE": 0.15}, "agreement": "The slab's 3 methods with dispersion agree on the sign, and span 0.56 eV, or 60% of r²SCAN+rVV10's value. RPBE, without dispersion, has the opposite sign to r²SCAN+rVV10.", "zero_point_term_to_add_eV": {"r²SCAN+rVV10": 0.02}}, {"quantity": "reverse barrier", "definition": "The energy of the saddle less that of the path's end.", "eV": {"r²SCAN+rVV10": 0.01, "HSE06-D3(BJ)": 0.02, "rev-vdW-DF2": 0.02, "RPBE": 0.02}, "agreement": "The slab's 3 methods with dispersion span 0.01 eV.", "zero_point_term_to_add_eV": {"r²SCAN+rVV10": 0.0}}, {"quantity": "adsorption energy", "definition": "The energy of the path's start less that of the reactants apart. It's negative where the gas binds. In that state Ge53–Cl74 formed already, though none of the step's bonds has parted. Only places near the reacting sites were searched.", "eV": {"r²SCAN+rVV10": -1.11, "HSE06-D3(BJ)": -1.35, "rev-vdW-DF2": -0.83, "RPBE": -0.04}, "agreement": "The slab's 3 methods with dispersion agree on the sign, and span 0.52 eV, or 47% of r²SCAN+rVV10's value. RPBE, without dispersion, has the same sign as r²SCAN+rVV10.", "zero_point_term_to_add_eV": {"r²SCAN+rVV10": 0.02}}, {"quantity": "reaction energy", "definition": "The energy of the path's end less that of the reactants apart. It's negative where the step releases energy. The product is the minimum in which this path ends, and may not be the lowest.", "eV": {"r²SCAN+rVV10": -0.94, "HSE06-D3(BJ)": -1.22, "rev-vdW-DF2": -0.66, "RPBE": 0.13}, "agreement": "The slab's 3 methods with dispersion agree on the sign, and span 0.56 eV, or 60% of r²SCAN+rVV10's value. RPBE, without dispersion, has the opposite sign to r²SCAN+rVV10.", "zero_point_term_to_add_eV": {"r²SCAN+rVV10": 0.02}}, {"quantity": "reaction energy to the lowest product found", "definition": "The same equation's energy, to the lowest product of a separate search over sites and conformers, which a learned potential proposed and DFT relaxed. No path to that product was calculated. This case's series take this value. Its route or site, before it relaxed: with the molecule's Hf brought to a Ge atom bonded to three Ge, and its Cl to a Ge atom bonded to three Ge, across the bond between those. In it Ge50 is bonded to Ge42, Ge53, Ge47 and Hf73; Ge53 is bonded to Cl74, Ge45, Ge46 and Ge50; Hf73 is bonded to Cl77, Cl76, Cl75, Ge50 and Ge47; Cl74 is bonded to Ge53. It's the lower of the two in r²SCAN+rVV10, but in RPBE the product of the plain reaction energy lies lower.", "eV": {"r²SCAN+rVV10": -1.0, "HSE06-D3(BJ)": -1.28, "rev-vdW-DF2": -0.68, "RPBE": 0.37}, "agreement": "The slab's 3 methods with dispersion agree on the sign, and span 0.60 eV, or 60% of r²SCAN+rVV10's value. RPBE, without dispersion, has the opposite sign to r²SCAN+rVV10."}], "rate_constants": {"about": "log₁₀ of rates in s⁻¹ over one saddle at one site, by harmonic transition-state theory. Each takes its method's energies, and r²SCAN+rVV10's quantum vibrations of the atoms that the zero-point terms cover, with those under 50 cm⁻¹ raised to that. The spread is that of the methods with dispersion. It isn't the whole error, since tunnelling, other paths, anharmonic motion and the other atoms' entropy are left out. None is given where a barrier is too low for the theory, or from a molecule that the method binds by under 3kT. They haven't been checked against measurements, and aren't rates of growth or etching.", "tables": [{"of": "From the path's start over the saddle. The molecule can desorb instead, so this doesn't rank gases by how readily they react.", "rates": [{"celsius": 100, "log10_per_second": {"r²SCAN+rVV10": 10.3, "HSE06-D3(BJ)": 10.6, "rev-vdW-DF2": 10.1, "RPBE": null}, "spread_in_decades": 0.5}, {"celsius": 200, "log10_per_second": {"r²SCAN+rVV10": 10.8, "HSE06-D3(BJ)": 11.1, "rev-vdW-DF2": 10.6, "RPBE": null}, "spread_in_decades": 0.5}, {"celsius": 300, "log10_per_second": {"r²SCAN+rVV10": 11.1, "HSE06-D3(BJ)": 11.3, "rev-vdW-DF2": 11.0, "RPBE": null}, "spread_in_decades": 0.3}, {"celsius": 400, "log10_per_second": {"r²SCAN+rVV10": 11.4, "HSE06-D3(BJ)": 11.5, "rev-vdW-DF2": 11.2, "RPBE": null}, "spread_in_decades": 0.3}]}]}, "states": {"about": "All of these are r²SCAN+rVV10's, unless a key names another method. An atom's number is its place in the cell, and a bonded neighbour is any atom within about 1.3 times the sum of the covalent radii, which at a saddle can be a mere contact. Energies count from the surface before the step, with any arriving gas far away. An imaginary wavenumber is from DFT's curvature along a direction that the optimiser's model gave, so its size is a lower limit. Bader's charges are left out where their basins were doubtful, and on a slab with covalent bonds between like atoms, where their signs can mislead. Löwdin's are on another scale, and are too positive by the electrons that their orbitals miss, as their mean shows. A slab's gap and edges are those of the whole thin slab at its k-points, surface states and underside included, so they aren't the material's own. Those points omit Γ, so they can overstate even the slab's gap, and serve only to compare states. Where a molecule has no bound empty level, its LUMO is a state of its box. The dipole is the whole cell's, and is positive where its positive end is on top.", "in_order": [{"state": "the surface before the step", "is": "a minimum", "lengths_Å": {"Ge50–Ge53": 2.53}, "bonded_neighbours_Å": {"Ge50": "Ge47 2.53, Ge42 2.53, Ge53 2.53", "Ge53": "Ge46 2.44, Ge45 2.44, Ge50 2.53"}, "loewdin_charges_e": {"Ge50": -0.09, "Ge53": 0.2, "mean of all atoms": 0.03}, "gap_eV": {"r²SCAN+rVV10": 0.42, "HSE06-D3(BJ)": 0.76}, "band_edges_from_the_vacuum_eV": {"r²SCAN+rVV10": {"highest_filled": -5.0, "lowest_empty": -4.58}, "HSE06-D3(BJ)": {"highest_filled": -5.1, "lowest_empty": -4.34}}, "dipole_e_Å": -0.15}, {"state": "the arriving gas", "is": "a molecule of HfCl₄", "lengths_Å": {"Hf73–Cl74": 2.3}, "bonded_neighbours_Å": {"Hf73": "Cl77 2.30, Cl74 2.30, Cl76 2.30, Cl75 2.30", "Cl74": "Hf73 2.30"}, "loewdin_charges_e": {"Hf73": 1.18, "Cl74": -0.25, "mean of all atoms": 0.04}, "homo_lumo_gap_eV": {"r²SCAN+rVV10": 5.88, "HSE06-D3(BJ)": 6.82}}, {"state": "the path's start", "is": "a minimum", "energy_eV": -1.11, "lengths_Å": {"Hf73–Ge50": 2.72, "Cl74–Ge53": 2.38, "Hf73–Cl74": 2.67, "Ge50–Ge53": 2.48}, "bonded_neighbours_Å": {"Ge50": "Ge42 2.45, Ge47 2.45, Ge53 2.48, Hf73 2.72", "Ge53": "Cl74 2.38, Ge46 2.46, Ge45 2.46, Ge50 2.48", "Hf73": "Cl75 2.32, Cl76 2.32, Cl77 2.34, Cl74 2.67, Ge50 2.72", "Cl74": "Ge53 2.38, Hf73 2.67"}, "loewdin_charges_e": {"Ge50": -0.2, "Ge53": 0.24, "Hf73": 1.09, "Cl74": -0.22, "mean of all atoms": 0.03}, "gap_eV": {"r²SCAN+rVV10": 0.58, "HSE06-D3(BJ)": 0.94}, "dipole_e_Å": -0.54}, {"state": "the saddle", "is": "a saddle", "energy_eV": -0.93, "lengths_Å": {"Hf73–Ge50": 2.66, "Cl74–Ge53": 2.23, "Hf73–Cl74": 3.67, "Ge50–Ge53": 2.5}, "angles_deg": {"Cl74–Hf73–Ge50": 67, "Ge53–Ge50–Hf73": 108, "Hf73–Cl74–Ge53": 86, "Ge50–Ge53–Cl74": 99}, "imaginary_wavenumber_per_cm": 30, "bonded_neighbours_Å": {"Ge50": "Ge42 2.45, Ge47 2.46, Ge53 2.50, Hf73 2.66", "Ge53": "Cl74 2.23, Ge45 2.46, Ge46 2.46, Ge50 2.50", "Hf73": "Cl75 2.30, Cl77 2.31, Cl76 2.31, Ge50 2.66", "Cl74": "Ge53 2.23"}, "loewdin_charges_e": {"Ge50": -0.23, "Ge53": 0.29, "Hf73": 1.11, "Cl74": -0.28, "mean of all atoms": 0.03}, "gap_eV": {"r²SCAN+rVV10": 0.59, "HSE06-D3(BJ)": 0.94}, "dipole_e_Å": -0.31}, {"state": "the path's end", "is": "a minimum", "energy_eV": -0.94, "lengths_Å": {"Hf73–Ge50": 2.65, "Cl74–Ge53": 2.21, "Hf73–Cl74": 4.19, "Ge50–Ge53": 2.51}, "bonded_neighbours_Å": {"Ge50": "Ge42 2.46, Ge47 2.47, Ge53 2.51, Hf73 2.65", "Ge53": "Cl74 2.21, Ge46 2.46, Ge45 2.46, Ge50 2.51", "Hf73": "Cl75 2.30, Cl76 2.30, Cl77 2.32, Ge50 2.65", "Cl74": "Ge53 2.21"}, "loewdin_charges_e": {"Ge50": -0.23, "Ge53": 0.31, "Hf73": 1.11, "Cl74": -0.28, "mean of all atoms": 0.03}, "gap_eV": {"r²SCAN+rVV10": 0.59, "HSE06-D3(BJ)": 0.95}, "dipole_e_Å": -0.27}]}, "structures": {"about": "Positions in Å of the reacting groups and the atoms that hold them, with the vacuum along +z. The slab is periodic in its plane, so two bonded atoms may be printed a cell apart. The minima and saddles are r²SCAN+rVV10's.", "the path's start": "Ge42 7.14 7.02 13.97; Ge45 9.73 4.19 14.06; Ge46 12.78 7.24 14.06; Ge47 9.93 9.82 13.98; Ge50 8.99 7.96 15.26; Ge53 10.74 6.23 14.98; Hf73 9.20 8.13 17.98; Cl74 10.86 6.14 17.36; Cl75 8.09 6.63 19.35; Cl76 11.04 9.35 18.71; Cl77 7.61 9.83 17.85", "the saddle": "Ge42 7.14 7.01 13.97; Ge45 9.73 4.22 14.06; Ge46 12.75 7.24 14.06; Ge47 9.95 9.82 13.96; Ge50 9.02 7.93 15.24; Ge53 10.79 6.18 15.11; Hf73 8.77 8.65 17.78; Cl74 11.11 5.87 17.30; Cl75 7.83 6.91 18.96; Cl76 10.82 9.49 18.42; Cl77 7.25 10.37 17.58", "the path's end": "Ge42 7.15 7.01 13.98; Ge45 9.73 4.22 14.06; Ge46 12.75 7.24 14.05; Ge47 9.95 9.81 13.97; Ge50 9.04 7.91 15.27; Ge53 10.82 6.15 15.13; Hf73 8.49 8.81 17.70; Cl74 11.28 5.72 17.25; Cl75 7.71 6.97 18.84; Cl76 10.47 9.70 18.45; Cl77 6.85 10.41 17.34"}, "run_times": ["search for the step's paths with the learned potential PET-MAD and D3(BJ) (77 atoms): 1,462 s on 16 vCPUs (AMD EPYC).", "first guesses at the step's saddles with the learned potential PET-MAD and D3(BJ) (77 atoms): 214 s on 16 vCPUs (AMD EPYC).", "searches for saddles and their ends with a learned potential, and not DFT, 3 runs (77 atoms): 5 to 170 s each on one shared H100.", "turning groups about their bonds, with no energies: 2 s on 4 vCPUs (AMD EPYC).", "relaxations with a learned potential, and not DFT, 2 runs (77 atoms): 24 to 32 s each on one shared H100.", "checks of the proposed structures with the learned potential PET-MAD and D3(BJ), 2 runs (77 atoms): 15 to 316 s each on 8 vCPUs (AMD EPYC, Intel Xeon).", "r²SCAN+rVV10 relaxation in our DFT code, with the learned potential PET-MAD choosing the steps, 9 runs (72 to 77 atoms): 51 to 144 s each on 16 vCPUs (AMD EPYC).", "r²SCAN+rVV10 single point in our DFT code, with a search for lower electronic states, 12 runs (72 to 77 atoms): 140 to 401 s each on 16 vCPUs (AMD EPYC).", "r²SCAN+rVV10 relaxation of a molecule in our DFT code, with the learned potential PET-MAD choosing the steps (5 atoms): 16 s on 8 vCPUs (AMD EPYC).", "r²SCAN+rVV10 single point of a molecule in our DFT code, with a search for lower electronic states (5 atoms): 28 s on 8 vCPUs (AMD EPYC).", "r²SCAN+rVV10 search for saddles and their ends in our DFT code, with the learned potential PET-MAD choosing the steps (77 atoms): 1,536 s on 16 vCPUs (AMD EPYC).", "search for the lowest product with the learned potential PET-MAD and D3(BJ) (77 atoms): 312 s on 16 vCPUs (AMD EPYC).", "rev-vdW-DF2 single point in our DFT code, with a search for lower electronic states, 2 runs (72 to 77 atoms): 82 to 181 s each on 16 vCPUs (AMD EPYC).", "RPBE single point in our DFT code, with a search for lower electronic states, 2 runs (72 to 77 atoms): 85 to 158 s each on 16 vCPUs (AMD EPYC).", "HSE06-D3(BJ) single point in our DFT code, with a search for lower electronic states, 2 runs (72 to 77 atoms): 24 s each on one H200.", "rev-vdW-DF2 single point of a molecule in our DFT code, with a search for lower electronic states (5 atoms): 20 s on 8 vCPUs (AMD EPYC).", "RPBE single point of a molecule in our DFT code, with a search for lower electronic states (5 atoms): 10 s on 8 vCPUs (AMD EPYC).", "HSE06-D3(BJ) single point of a molecule in our DFT code, with a search for lower electronic states (5 atoms): 24 s on 8 vCPUs (AMD EPYC).", "rev-vdW-DF2 single points on 3 structures in our DFT code, with a search for lower electronic states (77 atoms): 539 s on 16 vCPUs (AMD EPYC).", "RPBE single points on 3 structures in our DFT code, with a search for lower electronic states (77 atoms): 416 s on 16 vCPUs (AMD EPYC).", "HSE06-D3(BJ) single points on 3 structures in our DFT code, with a search for lower electronic states (77 atoms): 56 s on one H200.", "r²SCAN+rVV10 force constants by finite differences in our DFT code, 4 runs (72 to 77 atoms): 338 to 1,297 s each on 16 vCPUs (AMD EPYC).", "r²SCAN+rVV10 force constants by finite differences in our DFT code (5 atoms): 83 s on 8 vCPUs (AMD EPYC)."]}